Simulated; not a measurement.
{"material": "amorphous Sc₀.₈Ta₀.₂O₁.₇ on InSb", "family": "amorphous insulators on silicon, germanium and other cubic channels", "design": {"channel": "InSb", "host": "Sc", "guest": "Ta", "share": 0.2, "nitrogen": 0}, "what": "one cell of amorphous Sc₀.₈Ta₀.₂O₁.₇", "formula": "Sc32Ta8O68", "method": "Quenched from the melt with the learned potential PET-MAD, which also gave the vibrations, and relaxed with its cell in r²SCAN (our DFT code). The gap with vibrations is from one snapshot, so its difference from the gap at rest is noisy. A gap is at Γ. It passes over one filled level for every 20 anions, and up to as many empty ones that are spread over fewer than ten atoms. Our DFT code is version 0.2.0, and VASP is version 6.6.1, in our patched build r10. PET-MAD gives forces in two ways, as the gradient of its energy and by a quicker direct prediction, which needn't agree with it. This cell was quenched with the gradient, and the glasses in the method's own check against measurements with the direct forces. The optical permittivity is from r²SCAN in VASP.", "check_against_measurements": {"summary": "This method failed its check, against internal photoemission from one group on 12 channels and photoemission from seven groups on silicon. Between channels, a change in the insulator's conduction edge over the channel's valence edge was 0.68 eV off (root mean square), where 0.5 was allowed and predicting no change gives 0.70. A change of insulator was 0.69 eV off for electrons, against 0.64, and 0.87 for holes, against 0.92. Without silica, both were about twice as far off as predicting no change. Against internal photoemission, the conduction edges of insulators other than silica lay 0.5 eV too low on silicon, on average, and 0.5 eV too high on germanium. Barriers for holes were 0.7 eV too high on average, and Al₂O₃'s and HfO₂'s on silicon 0.9 to 2.3 eV too high. Nine of the alloy channels weren't compared, SiGe among them. The channel's gap, which the barrier for electrons subtracts, is unchecked, as are the density, the permittivity and the bonds.", "properties": {}}, "caveats": ["By our own rule, a cell is partly crystallised if its cations' strongest Bragg peak is over half a perfect crystal's. Glassy ones have 0.15 to 0.4 of it, and some lie between.", "The hybrid's gaps of these glasses can miss those of real films by about 2 eV either way. Silica's is 9.9 eV against a measured 8.9 (Afanas'ev and Stesmans, 2000)."], "quench_ps": 14.1, "partly_crystallised": false, "density_g_cm3": 4.702, "optical_permittivity_zz": 4.082, "gap_ev": {"r2scan": 4.253, "hse06": 5.388, "dielectric_dependent_pbe0": 6.106, "dielectric_dependent_pbe0_with_vibrations": 5.867}, "cations": {"Sc": {"anions_around": 5.812, "median_bond_angstrom": 2.105}, "Ta": {"anions_around": 5.75, "median_bond_angstrom": 1.982}}, "largest_force_left_ev_angstrom": 0.026, "structure_from_learned_potential": {"lattice_angstrom": [[11.222, 0.0, 0.0], [0.0, 11.222, 0.0], [0.0, 0.0, 11.222]], "sites_fractional": [["O", 0.2885, 0.5165, 0.0454], ["Sc", 0.1815, 0.186, 0.1317], ["O", 0.2552, 0.3508, 0.811], ["O", 0.9637, 0.4107, 0.7432], ["Sc", 0.512, 0.758, 0.6693], ["Sc", 0.5819, 0.8472, 0.3728], ["O", 0.8409, 0.2067, 0.6103], ["O", 0.3394, 0.2378, 0.5036], ["Sc", 0.1138, 0.4472, 0.8717], ["O", 0.2913, 0.0974, 0.265], ["O", 0.3859, 0.8899, 0.6765], ["Ta", 0.3835, 0.6407, 0.3665], ["Sc", 0.6266, 0.7166, 0.9374], ["O", 0.7628, 0.6503, 0.0475], ["O", 0.9687, 0.0535, 0.3976], ["O", 0.5853, 0.1427, 0.5991], ["Sc", 0.0603, 0.7796, 0.8296], ["Sc", 0.2088, 0.8887, 0.6232], ["O", 0.7216, 0.8177, 0.2437], ["O", 0.9219, 0.8911, 0.8503], ["O", 0.3376, 0.2481, 0.0617], ["O", 0.1216, 0.2554, 0.5976], ["O", 0.4014, 0.7993, 0.2916], ["O", 0.5782, 0.3762, 0.4382], ["O", 0.4846, 0.5617, 0.9619], ["Sc", 0.4521, 0.128, 0.1515], ["Ta", 0.7686, 0.9404, 0.833], ["O", 0.6508, 0.749, 0.5414], ["O", 0.0103, 0.2083, 0.1802], ["O", 0.4922, 0.2856, 0.2344], ["O", 0.4341, 0.6856, 0.5264], ["O", 0.8052, 0.347, 0.9765], ["O", 0.1121, 0.7323, 0.6578], ["Sc", 0.2764, 0.3624, 0.6324], ["Sc", 0.5351, 0.473, 0.8099], ["Sc", 0.6889, 0.9876, 0.1301], ["O", 0.805, 0.9553, 0.6536], ["O", 0.929, 0.7924, 0.4652], ["O", 0.6739, 0.5861, 0.8221], ["O", 0.269, 0.7747, 0.0581], ["Sc", 0.0977, 0.7355, 0.3746], ["O", 0.7487, 0.1014, 0.8501], ["Sc", 0.3512, 0.9497, 0.8541], ["Ta", 0.8983, 0.1713, 0.3023], ["O", 0.4396, 0.7921, 0.9139], ["O", 0.4583, 0.376, 0.6768], ["O", 0.6519, 0.8243, 0.7709], ["O", 0.9939, 0.2881, 0.4151], ["Sc", 0.8156, 0.4741, 0.8484], ["Sc", 0.4162, 0.076, 0.5891], ["O", 0.1854, 0.9023, 0.8075], ["Ta", 0.8029, 0.8025, 0.5792], ["Sc", 0.2731, 0.6297, 0.6132], ["Sc", 0.9311, 0.4696, 0.3505], ["O", 0.5538, 0.7259, 0.1065], ["O", 0.2207, 0.3216, 0.2931], ["Sc", 0.0028, 0.5838, 0.6074], ["Sc", 0.458, 0.4232, 0.0948], ["O", 0.109, 0.3292, 0.0114], ["Sc", 0.1757, 0.1908, 0.428], ["O", 0.1286, 0.0119, 0.0684], ["O", 0.5145, 0.3332, 0.9332], ["Sc", 0.9335, 0.6402, 0.1017], ["Ta", 0.3345, 0.6476, 0.9356], ["O", 0.3954, 0.5003, 0.2586], ["O", 0.1585, 0.4991, 0.6554], ["O", 0.9881, 0.7848, 0.22], ["Sc", 0.3653, 0.2423, 0.8855], ["Sc", 0.6769, 0.242, 0.9287], ["O", 0.0482, 0.578, 0.4373], ["O", 0.8232, 0.5952, 0.2721], ["Sc", 0.4332, 0.8535, 0.1092], ["O", 0.6268, 0.1484, 0.0779], ["O", 0.3979, 0.6245, 0.7573], ["O", 0.6211, 0.4761, 0.1694], ["Sc", 0.205, 0.4812, 0.204], ["Sc", 0.3164, 0.9472, 0.366], ["Ta", 0.1257, 0.8576, 0.1175], ["Sc", 0.8722, 0.895, 0.3181], ["Sc", 0.399, 0.3572, 0.3778], ["Sc", 0.657, 0.3295, 0.288], ["O", 0.2407, 0.7762, 0.4803], ["O", 0.7381, 0.9296, 0.439], ["O", 0.8814, 0.4532, 0.5312], ["O", 0.4737, 0.9659, 0.4592], ["Sc", 0.9503, 0.3609, 0.0835], ["O", 0.2243, 0.6394, 0.2852], ["O", 0.6847, 0.3622, 0.7652], ["Sc", 0.6078, 0.3173, 0.6056], ["O", 0.5609, 0.6532, 0.3351], ["O", 0.9606, 0.5211, 0.9579], ["O", 0.0358, 0.7583, 0.0082], ["O", 0.1834, 0.6264, 0.8649], ["Sc", 0.7359, 0.0818, 0.5302], ["O", 0.7386, 0.1822, 0.3756], ["O", 0.8374, 0.3422, 0.2451], ["O", 0.2351, 0.0281, 0.5131], ["O", 0.5324, 0.9707, 0.216], ["Ta", 0.9598, 0.3144, 0.5949], ["O", 0.3971, 0.0094, 0.0182], ["O", 0.8733, 0.6905, 0.6832], ["Ta", 0.6734, 0.6376, 0.2025], ["O", 0.1722, 0.8824, 0.2772], ["O", 0.3229, 0.5001, 0.4809], ["O", 0.7002, 0.89, 0.9828], ["O", 0.0242, 0.4986, 0.1901], ["O", 0.3768, 0.1082, 0.7704], ["O", 0.8419, 0.0366, 0.204]]}, "structure_after_r2scan": {"lattice_angstrom": [[11.083, 0.42, -0.26], [0.42, 11.066, 0.178], [-0.26, 0.178, 11.471]], "sites_fractional": [["O", 0.2669, 0.5192, 0.0324], ["Sc", 0.1757, 0.153, 0.1145], ["O", 0.257, 0.3418, 0.841], ["O", 0.9428, 0.3986, 0.7464], ["Sc", 0.5401, 0.7309, 0.6735], ["Sc", 0.5802, 0.8686, 0.339], ["O", 0.8083, 0.2365, 0.5971], ["O", 0.3404, 0.2368, 0.5175], ["Sc", 0.1369, 0.4478, 0.9252], ["O", 0.298, 0.0965, 0.2458], ["O", 0.409, 0.894, 0.6672], ["Ta", 0.3943, 0.6648, 0.363], ["Sc", 0.6223, 0.7347, 0.9349], ["O", 0.7553, 0.6421, 0.0445], ["O", 0.9231, 0.0449, 0.4279], ["O", 0.5894, 0.1392, 0.5888], ["Sc", 0.0512, 0.7867, 0.8336], ["Sc", 0.24, 0.8665, 0.6046], ["O", 0.7291, 0.8268, 0.2342], ["O", 0.9248, 0.9196, 0.8605], ["O", 0.3368, 0.2646, 0.0775], ["O", 0.1085, 0.2341, 0.6136], ["O", 0.395, 0.8198, 0.2622], ["O", 0.5804, 0.3818, 0.4542], ["O", 0.4725, 0.565, 0.9729], ["Sc", 0.4553, 0.1473, 0.1717], ["Ta", 0.7627, 0.9526, 0.8256], ["O", 0.6927, 0.7042, 0.5785], ["O", 0.0277, 0.1928, 0.207], ["O", 0.4882, 0.2953, 0.2563], ["O", 0.4563, 0.6622, 0.5305], ["O", 0.8039, 0.3482, 0.9824], ["O", 0.1609, 0.706, 0.5907], ["Sc", 0.2708, 0.3019, 0.6753], ["Sc", 0.5193, 0.4764, 0.8176], ["Sc", 0.698, 0.987, 0.1204], ["O", 0.8068, 0.9542, 0.6537], ["O", 0.9377, 0.7669, 0.4687], ["O", 0.6493, 0.6017, 0.8135], ["O", 0.2716, 0.7695, 0.0494], ["Sc", 0.1119, 0.74, 0.3946], ["O", 0.7129, 0.1122, 0.8367], ["Sc", 0.3452, 0.9584, 0.8271], ["Ta", 0.8946, 0.1644, 0.3061], ["O", 0.4323, 0.806, 0.9102], ["O", 0.4372, 0.4055, 0.6674], ["O", 0.6487, 0.838, 0.7721], ["O", 0.9856, 0.2767, 0.4229], ["Sc", 0.8125, 0.4731, 0.853], ["Sc", 0.427, 0.0675, 0.5761], ["O", 0.1906, 0.8839, 0.7771], ["Ta", 0.8186, 0.7985, 0.5823], ["Sc", 0.3167, 0.5678, 0.6139], ["Sc", 0.935, 0.4613, 0.3484], ["O", 0.5539, 0.7465, 0.0998], ["O", 0.2255, 0.3327, 0.3306], ["Sc", 0.0369, 0.5846, 0.5916], ["Sc", 0.431, 0.4316, 0.1015], ["O", 0.0943, 0.2925, 0.0098], ["Sc", 0.1712, 0.2036, 0.4414], ["O", 0.1381, 0.9785, 0.0782], ["O", 0.5048, 0.3356, 0.9369], ["Sc", 0.931, 0.6337, 0.1024], ["Ta", 0.3237, 0.6579, 0.9292], ["O", 0.389, 0.5222, 0.2548], ["O", 0.1736, 0.4657, 0.6357], ["O", 0.9821, 0.7628, 0.224], ["Sc", 0.3756, 0.2187, 0.9149], ["Sc", 0.6724, 0.2497, 0.9385], ["O", 0.0717, 0.5617, 0.4054], ["O", 0.8202, 0.5898, 0.2688], ["Sc", 0.4186, 0.875, 0.0879], ["O", 0.6221, 0.1558, 0.0796], ["O", 0.3972, 0.6333, 0.7637], ["O", 0.6108, 0.4835, 0.1754], ["Sc", 0.1902, 0.5041, 0.2749], ["Sc", 0.2994, 0.9525, 0.3539], ["Ta", 0.1257, 0.8245, 0.1427], ["Sc", 0.8763, 0.8837, 0.3211], ["Sc", 0.3976, 0.3642, 0.3978], ["Sc", 0.6527, 0.342, 0.3027], ["O", 0.2834, 0.7895, 0.4436], ["O", 0.7336, 0.9079, 0.4461], ["O", 0.9052, 0.4705, 0.5264], ["O", 0.4706, 0.9755, 0.4334], ["Sc", 0.9507, 0.3494, 0.0916], ["O", 0.2128, 0.6862, 0.2563], ["O", 0.6722, 0.3689, 0.7776], ["Sc", 0.6108, 0.3124, 0.6177], ["O", 0.5684, 0.675, 0.3323], ["O", 0.9602, 0.5127, 0.9651], ["O", 0.0346, 0.7523, 0.0156], ["O", 0.1729, 0.6296, 0.8494], ["Sc", 0.747, 0.0793, 0.5162], ["O", 0.7247, 0.175, 0.3589], ["O", 0.8339, 0.3351, 0.2463], ["O", 0.2357, 0.026, 0.506], ["O", 0.5359, 0.976, 0.1922], ["Ta", 0.9492, 0.3177, 0.6042], ["O", 0.3748, 0.0394, 0.9881], ["O", 0.9329, 0.7149, 0.7004], ["Ta", 0.668, 0.6375, 0.1939], ["O", 0.1205, 0.9046, 0.2988], ["O", 0.3086, 0.5302, 0.4405], ["O", 0.7082, 0.895, 0.9752], ["O", 0.0256, 0.482, 0.1909], ["O", 0.3626, 0.1299, 0.7511], ["O", 0.8517, 0.0334, 0.2049]]}, "run_times": ["r²SCAN and HSE06 on the channel's crystal in our DFT code (8 atoms): 59 s on 16 vCPUs (AMD EPYC).", "melt and quench of the insulator on the channel with PET-MAD, 10 runs (278 atoms): 1,258 to 1,585 s each on 16 vCPUs (AMD EPYC).", "r²SCAN relaxation of the stack in our DFT code, 10 runs (278 atoms): 503 to 849 s each on 16 vCPUs (AMD EPYC, Intel Xeon).", "melt, quench and vibrations of the glass with PET-MAD, on its energy's gradient, 6 runs (108 atoms): 2,922 to 3,204 s each on 4 vCPUs (Intel Xeon).", "r²SCAN relaxation of the glass in our DFT code, 6 runs (108 atoms): 87 to 781 s each on 16 vCPUs (AMD EPYC, Intel Xeon).", "levels of the glass in our DFT code, once with HSE06 and twice with dielectric-dependent PBE0, 6 runs (108 atoms): 212 to 793 s each on 16 vCPUs (AMD EPYC, Intel Xeon)."]}